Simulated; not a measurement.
{"formula": "TaMoGaC", "space_group": "P-6m2", "property": "relaxed structure and formation energy", "method": {"name": "r²SCAN", "program": "dft", "known_error": "On alloys and other crystals with few anions or none in our tests, it missed measured formation enthalpies by 0.05 eV per atom and volumes by 1.5% on average. Its competing phases and elements may have used any of our builds. Put on one zero, their energies agreed within 0.13 meV per atom in nine of ten, but about one magnetic run in fifty ended in another state."}, "notes": ["A learned potential took the relaxation's first steps, and DFT finished it. No distortion of lower symmetry was looked for, except any that an order of spins or orbitals brings, so the crystal may be unstable against one.", "The values with spin–orbit coupling rest on a further run, with no atom moved. All the others leave it out.", "The hull is built from a list of measured and predicted phases of these elements, in the same method. Most of those were relaxed by a learned potential and then loosely by DFT, which in a few left the potential's cell as it was.", "In our tests the cohesive energies of 22 transition metals missed by 0.4 eV per atom on average, and a compound carries its elements' errors in proportion.", "The states at the Fermi level are averaged over about 0.1 eV.", "A label such as Ga1 counts that element's sites, in the structure's order.", "The formation energy is relative to bcc Ta, bcc Mo, α-Ga and graphite.", "Our list of phases has no other structure of this formula, so none was compared."], "values": {"formation_energy_eV_per_atom": -0.348, "energy_above_hull_meV_per_atom": 89, "cohesive_energy_eV_per_atom": 6.36, "band_gap_eV": 0.0, "states_at_fermi_level_per_eV_per_atom": 0.38, "unenhanced_sommerfeld_coefficient_mJ_per_K2_per_mol_of_atoms": 0.89, "density_g_per_cm3": 10.81, "volume_Å3_per_atom": 13.77, "magnetic_order": "none", "formation_energy_with_spin_orbit_eV_per_atom": -0.347, "band_gap_with_spin_orbit_eV": 0.0, "states_at_fermi_level_with_spin_orbit_per_eV_per_atom": 0.38, "dimensions_of_bonding": 3, "is_polar": false, "nearest_neighbours_Å": {"Mo–C": 2.11, "Ta–C": 2.17, "Mo–Ga": 2.76, "Ta–Ga": 2.8}, "neighbours": {"Ta": "3 C at 2.17 Å, 3 Ga at 2.80 Å, 3 Mo at 2.94 Å and 6 Ta at 3.11 Å", "Mo": "3 C at 2.11 Å, 3 Ga at 2.76 Å, 3 Ta at 2.94 Å and 6 Mo at 3.11 Å", "Ga1": "6 Mo at 2.76 Å and 6 Ga at 3.11 Å [anticuboctahedron]", "Ga2": "6 Ta at 2.80 Å and 6 Ga at 3.11 Å [anticuboctahedron]", "C": "3 Mo at 2.11 Å and 3 Ta at 2.17 Å [CMo₃Ta₃ octahedron, angles 87 to 95°]"}, "lowest_mixture_of_other_formulas": [{"formula": "TaC", "space_group": "Fm-3m", "share_of_atoms": 0.5, "formation_energy_eV_per_atom": -0.688, "structure_is_from": "the Materials Project"}, {"formula": "MoGa2", "space_group": "Cmcm", "share_of_atoms": 0.3, "formation_energy_eV_per_atom": -0.184, "structure_is_from": "Alexandria"}, {"formula": "Mo3Ga", "space_group": "Pm-3n", "share_of_atoms": 0.2, "formation_energy_eV_per_atom": -0.187, "structure_is_from": "the Materials Project"}], "energy_above_that_mixture_meV_per_atom": 89}, "structure": {"cell": {"a": 3.111, "c": 13.142}, "sites": [["Ta", "2g", 0, 0, 0.3367], ["Mo", "2h", "1/3", "2/3", 0.1593], ["Ga", "1a", 0, 0, 0], ["Ga", "1d", "1/3", "2/3", 0.5], ["C", "2i", "2/3", "1/3", 0.244]], "relaxed_in": "r²SCAN", "before_relaxation": {"source": "a calculated one from the Open Quantum Materials Database", "space_group": "P-6m2", "cell": {"a": 3.124, "c": 13.271}, "sites": [["Ta", "2g", 0, 0, 0.3369], ["Mo", "2h", "1/3", "2/3", 0.16], ["Ga", "1a", 0, 0, 0], ["Ga", "1d", "1/3", "2/3", 0.5], ["C", "2i", "2/3", "1/3", 0.2446]]}}, "notes_on_the_results": {"notes": ["Through its 3 C, Ta shares edges with 3 Mo, and corners with 6 Ta (Ta–C–Ta 92°) and 3 Mo. Through its 3 C, Mo shares edges with 3 Ta, and corners with 3 Ta and 6 Mo (Mo–C–Mo 95°). That count leaves out Ga.", "No lower state came from starting with parallel or opposed spins."]}, "run_times": {"relaxation_and_ground_state": ["The learned potential PET-MAD, first guess at the structure, which DFT may not use (8 atoms): 12 s on 4 vCPUs (AMD EPYC).", "r²SCAN single point, 10 runs: from 13 s (8 atoms, 363 k-points, light settings) to 50 s (16 atoms, 242 k-points, spin-polarised, light settings) on 4 vCPUs (Intel Xeon), summing to 3.6 min.", "r²SCAN single point, 2 runs (16 atoms, 288 k-points, spin-polarised, light settings): 12 to 36 s each on 16 vCPUs.", "r²SCAN relaxation (8 atoms, 432 k-points, 5 steps): 27 s on 4 vCPUs (Intel Xeon).", "r²SCAN relaxation (8 atoms, 1,024 k-points, 4 steps): 7 s on 16 vCPUs (AMD EPYC).", "r²SCAN single point with band energies (8 atoms, 507 k-points, bands at 164 k-points): 30 s on 4 vCPUs (Intel Xeon).", "r²SCAN single point with density of states (8 atoms, 243 k-points, 1,944-point k-mesh for the density of states): 28 s on 4 vCPUs (Intel Xeon).", "r²SCAN+SOC single point with density of states (8 atoms, 243 k-points, 1,944-point k-mesh for the density of states): 24 s on 16 vCPUs (Intel Xeon).", "Together these used 42 vCPU-minutes."]}}